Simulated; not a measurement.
{"formula": "PdCu2Au2Zn2", "space_group": "C2/m", "property": "electric field gradients and quadrupole couplings", "method": {"name": "r²SCAN", "program": "our DFT code", "known_error": "These runs use's own PAW data, which differ from the ground state's."}, "notes": ["The gradients are for atoms at rest. Vzz is the tensor's principal value of largest size. A coupling is the size of eQVzz/h, for the isotope's tabulated quadrupole moment Q (Stone, IAEA, INDC(NDS)-0833, 2021).", "Spin–orbit coupling is left out, which can move the gradients at and beside Au. In our tests it moved some heavy elements' by next to nothing, and Bi's in Bi₂Se₃ by over half."], "caution": "Some of these results are doubtful; see the notes after them.", "values": {"sites": {"Pd": {"Vzz_1e21_V_per_m2": -5.54, "asymmetry": 0.37, "isotope": "105Pd", "quadrupole_coupling_size_MHz": 88.4, "highest_NQR_line_MHz": 25.9}, "Cu": {"Vzz_1e21_V_per_m2": 2.16, "asymmetry": 0.19, "isotope": "63Cu", "quadrupole_coupling_size_MHz": 11.5, "highest_NQR_line_MHz": 5.79}, "Au": {"Vzz_1e21_V_per_m2": 8.03, "asymmetry": 0.98, "isotope": "197Au", "quadrupole_coupling_size_MHz": 106, "highest_NQR_line_MHz": 61.0}, "Zn": {"Vzz_1e21_V_per_m2": 1.25, "asymmetry": 0.87, "isotope": "67Zn", "quadrupole_coupling_size_MHz": 3.69, "highest_NQR_line_MHz": 0.997}}}, "structure": {"cell": {"a": 8.615, "b": 3.695, "c": 6.383, "beta": 97.49}, "sites": [["Pd", "2a", 0, 0, 0], ["Cu", "4i", 0.4198, 0, 0.2705], ["Au", "4i", 0.1373, 0, 0.4181], ["Zn", "4i", 0.2877, 0, 0.8592]], "relaxed_in": "r²SCAN", "starting_structure": "a calculated one from the Alexandria database"}, "ground_state": {"method": "r²SCAN", "program": "our DFT code", "energy_above_hull_meV_per_atom": 59, "magnetic_order": "none"}, "notes_on_the_results": {"notes": ["By Löwdin's projections in our DFT code, Au's d orbitals hold 9.77 electrons, and dxy + dx²−y² − (dxz + dyz)/2 − dz² is −0.01, with z along the axis of Vzz. These counts move charge from anions to cations, so they compare only between sites with like neighbours, and to about 0.03 electron. A positive imbalance makes Vzz more positive, but uneven p orbitals, which aren't counted, often outweigh it.", "The gradient at Pd is what is left of large parts that cancel. In our repeats of gradients over 0.3 × 10²¹ V/m² that passed our other checks, our DFT code's and VASP's sizes differed by over a quarter at 3 of 36 sites of Pd.", "The gradient at Au is less sure than the known error says. Those of linear gold(I) were 11 to 38% too small, and those of square-planar gold(III) up to 1.9 mm/s off, most of all where the measured one is near zero.", "At Pd, Cu and Zn, a coarser mesh of k-points may change the gradient by up to a quarter, or by 0.04 × 10²¹ V/m² where it is small.", "Where the asymmetry is near 1, Vzz's sign and axis say little."]}, "run_times": {"this_property": ["Our DFT code, r²SCAN single point with electric field gradients (7 atoms, 4,032 k-points): 33 s on 16 vCPUs (Intel Xeon).", "Our DFT code, r²SCAN single point with electric field gradients on a coarser k-mesh as a check (7 atoms, 1,920 k-points): 1.8 min on 4 vCPUs (Intel Xeon).", "Our DFT code, r²SCAN single point (7 atoms, 960 k-points): 16 s on 16 vCPUs (AMD EPYC).", "Together these used 20 vCPU-minutes."]}}